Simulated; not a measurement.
{"formula": "Li2In(HPO4)(PO4)", "space_group": "P2_1", "property": "orbital make-up of the electronic states", "method": {"name": "r²SCAN, with Löwdin's projections of the states", "program": "our DFT code", "known_error": "In our tests on 61 crystals, our DFT code and VASP agreed within 0.05 eV on a centre and 1 point on a share nine times in ten, but another choice of orbitals often changes a share by 10 to 60% of itself, and typically moves a centre by 0.1 eV, or by 0.3 for an early metal's d and 0.7 for a metal's p."}, "notes": ["Our DFT code projects the states on free atoms' orbitals, made orthogonal by Löwdin's method, and our own script averages over energy, so counts and shares are approximate.", "A shell's centre is the mean energy of the middle 80% of its filled states, over all its element's atoms, and its marks are the means around their 10% and 90% points. Its count includes its share of the bonds, so a formally empty shell has one too.", "What a shell has below the lowest energy that is counted, as in the 2s bands of N, O and F, is left out, so its count can be short.", "Energies are from the valence-band top, and states are counted down to −12 eV, or −17 for In 5s. A shell may have gaps between its marks, so its centre is a mean and needn't be a level. Weight in a distant band can pull a mark far out, and the centre too.", "The shares of the highest filled and the lowest empty state are means over any states that are degenerate with them. Those within 0.3 eV can differ, since a flatter band nearby can outweigh that state.", "These states are calculated without spin–orbit coupling, which would split In 5p.", "The remaining notes are on the crystal's structure and ground state.", "The gap in r²SCAN is typically 20 to 30% too narrow, by our tests."], "caution": "Some of these results are doubtful; see the notes after them.", "values": {"filled_shells": {"In 5s": {"electrons_per_atom": 0.5, "centre_eV": -6.25, "lower_mark_eV": -8.3, "upper_mark_eV": -2.4}, "In 5p": {"electrons_per_atom": 0.8, "centre_eV": -4.66, "lower_mark_eV": -7.3, "upper_mark_eV": -1.8}, "H 1s": {"electrons_per_atom": 0.4, "centre_eV": -7.79, "lower_mark_eV": -9.0, "upper_mark_eV": -3.9}, "P 3p": {"electrons_per_atom": 1.1, "centre_eV": -4.85, "lower_mark_eV": -6.9, "upper_mark_eV": -2.6}, "O 2p": {"electrons_per_atom": 5.1, "centre_eV": -2.6, "lower_mark_eV": -6.3, "upper_mark_eV": -0.4}}, "shares_within_0.3_eV_of_the_valence_band_top_percent": {"O 2p": 98, "the rest": 2}, "shares_within_0.3_eV_of_the_conduction_band_bottom_percent": {"In 5s": 37, "O 2p": 11, "P 3p": 1, "In 5p": 1, "the rest": 50}, "shares_of_the_highest_filled_state_percent": {"O 2p": 98, "the rest": 2}, "shares_of_the_lowest_empty_state_percent": {"In 5s": 35, "O 2p": 9, "P 3p": 1, "H 1s": 1, "the rest": 55}}, "structure": {"cell": {"a": 4.824, "b": 8.247, "c": 7.757, "beta": 103.22}, "sites": [["Li", "2a", 0.1265, 0, 0.0936], ["Li", "2a", 0.3574, 0.7315, 0.4129], ["In", "2a", 0.2456, 0.3661, 0.2537], ["H", "2a", 0.2822, 0.348, 0.7624], ["P", "2a", 0.1133, 0.0165, 0.4759], ["P", "2a", 0.3906, 0.7111, 0.0189], ["O", "2a", 0.0102, 0.4339, 0.702], ["O", "2a", 0.113, 0.5469, 0.4152], ["O", "2a", 0.1645, 0.8307, 0.9239], ["O", "2a", 0.2504, 0.1787, 0.4438], ["O", "2a", 0.2562, 0.5518, 0.0574], ["O", "2a", 0.3401, 0.9014, 0.5833], ["O", "2a", 0.3799, 0.1852, 0.0856], ["O", "2a", 0.4789, 0.2899, 0.7951]], "relaxed_in": "r²SCAN", "starting_structure": "a calculated one from the Materials Project"}, "ground_state": {"method": "r²SCAN", "program": "our DFT code", "energy_above_hull_meV_per_atom": 0, "magnetic_order": "none"}, "notes_on_the_results": {"notes": ["The rest of the states lies in shells that aren't named, such as most elements' outer s, or in no orbital, as between the atoms. At the conduction-band bottom it is so large that the named shells are a poor description. Most metals' empty p shells aren't projected on, so their neighbours' counts and shares take in part of that weight."]}, "run_times": {"this_property": ["Our DFT code, r²SCAN single point with density of states (28 atoms, 72 k-points, 672-point k-mesh for the density of states): 61 s on 16 vCPUs (AMD EPYC)."]}}